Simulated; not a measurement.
{"formula": "Cu4Ag", "space_group": "Pmmn", "property": "orbital make-up of the electronic states", "method": {"name": "r²SCAN, with Löwdin's projections of the states", "program": "our DFT code", "known_error": "In our tests on 61 crystals, our DFT code and VASP agreed within 0.05 eV on a centre and 1 point on a share nine times in ten, but another choice of orbitals often changes a share by 10 to 60% of itself, and typically moves a centre by 0.1 eV, or by 0.3 for an early metal's d and 0.7 for a metal's p."}, "notes": ["Our DFT code projects the states on free atoms' orbitals, made orthogonal by Löwdin's method, and our own script averages over energy, so counts and shares are approximate.", "A shell's centre is the mean energy of the middle 80% of its filled states, over all its element's atoms, and its marks are the means around their 10% and 90% points. Its count includes its share of the bonds, so a formally empty shell has one too.", "Energies are from the Fermi level, and states are counted down to −12 eV. A shell may have gaps between its marks, so its centre is a mean and needn't be a level. Weight in a distant band can pull a mark far out, and the centre too.", "Densities of states are of both spins, and are converged to about 5%, except beside narrow peaks and in dips. Those at the Fermi level are averaged over about 0.1 eV, so beside a steep edge they take in its tail."], "caution": "Some of these results are doubtful; see the notes after them.", "values": {"filled_shells": {"Cu 3d": {"electrons_per_atom": 9.8, "centre_eV": -2.94, "lower_mark_eV": -4.5, "upper_mark_eV": -1.8}, "Ag 4d": {"electrons_per_atom": 9.9, "centre_eV": -5.01, "lower_mark_eV": -6.3, "upper_mark_eV": -3.3}}, "states_at_the_fermi_level_per_eV_per_atom": 0.27, "mean_states_per_eV_per_atom_in_ranges_from_the_fermi_level": {"−1.5 to 0 eV": 0.32, "−0.3 to 0 eV": 0.28, "0 to 0.3 eV": 0.27, "0 to 1.5 eV": 0.26}, "shares_at_the_fermi_level_percent": {"Cu 3d": 27, "Ag 4d": 3, "the rest": 70}, "states_at_the_fermi_level_per_eV_per_atom_of_its_element": {"Cu 3d": 0.094, "Ag 4d": 0.04}}, "structure": {"origin_choice": 2, "cell": {"a": 2.706, "b": 3.312, "c": 14.164}, "sites": [["Cu", "2a", 0.25, 0.25, 0.0455], ["Cu", "2a", 0.25, 0.25, 0.2281], ["Cu", "2a", 0.25, 0.25, 0.6827], ["Cu", "2a", 0.25, 0.25, 0.8635], ["Ag", "2a", 0.25, 0.25, 0.4315]], "relaxed_in": "r²SCAN", "starting_structure": "a calculated one from the Open Quantum Materials Database"}, "ground_state": {"method": "r²SCAN", "program": "our DFT code", "energy_above_hull_meV_per_atom": 54, "magnetic_order": "none"}, "notes_on_the_results": {"notes": ["Within 1.5 eV of the Fermi level the density of states, per eV and atom and averaged over about 0.1 eV, is highest (0.70) at the lower end of that range. Within 1.5 eV of the Fermi level it is lowest (0.25) at +1.20 eV.", "The rest of the states lies in shells that aren't named, such as most elements' outer s, or in no orbital, as between the atoms. At the Fermi level it is so large that the named shells are a poor description. Most metals' empty p shells aren't projected on, so their neighbours' counts and shares take in part of that weight."]}, "run_times": {"this_property": ["Our DFT code, r²SCAN single point with density of states (10 atoms, 429 k-points, 2,400-point k-mesh for the density of states): 43 s on 16 vCPUs (Intel Xeon)."]}}